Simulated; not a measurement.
{"formula": "Ca2Co5C4", "space_group": "Fmmm", "property": "relaxed structure and formation energy", "method": {"name": "r²SCAN", "program": "dft", "known_error": "On magnetic metals in our tests, it missed measured formation enthalpies by 0.08 eV per atom and volumes by 2% on average. Its competing phases and elements may have used any of our builds. Put on one zero, their energies agreed within 0.13 meV per atom in nine of ten, but about one magnetic run in fifty ended in another state."}, "notes": ["A learned potential took the relaxation's first steps, and DFT finished it. No distortion of lower symmetry was looked for, except any that an order of spins or orbitals brings, so the crystal may be unstable against one.", "The hull is built from a list of measured and predicted phases of these elements, in the same method. Most of those were relaxed by a learned potential and then loosely by DFT, which in a few left the potential's cell as it was.", "In our tests the cohesive energies of 22 transition metals missed by 0.4 eV per atom on average, and a compound carries its elements' errors in proportion.", "The states at the Fermi level are averaged over about 0.1 eV.", "A label such as Co1 counts that element's sites, in the structure's order.", "Our list of phases has no other structure of this formula, so none was compared.", "r²SCAN puts the magnetic metals Cr, Fe and Co too low in energy beside many of their compounds, so one that has been made can seem unstable, most of all where that element is among its competing phases. In our tests, the formation energies of CoSb, Co₂P, Zr₂Co, HfCo₂, FeGe, FeSi and Cr₃Si lay about 0.1 to 0.2 eV per atom above measured ones, but those of Pt's alloys with Cr or Fe (CrPt₃, FePt, FePt₃ and Fe₃Pt) lay about as far below.", "r²SCAN can give a metal moments that are too large, or that the real one lacks, and can choose the wrong order."], "caution": "Some of these results are doubtful; see the notes after them.", "values": {"formation_energy_eV_per_atom": 0.048, "energy_above_hull_meV_per_atom": 175, "cohesive_energy_eV_per_atom": 5.25, "band_gap_eV": 0.0, "states_at_fermi_level_per_eV_per_atom": 0.41, "unenhanced_sommerfeld_coefficient_mJ_per_K2_per_mol_of_atoms": 0.96, "density_g_per_cm3": 5.99, "volume_Å3_per_atom": 10.66, "magnetic_order": "ferrimagnetic", "kind_of_order_is_decided_in_this_method": false, "net_moment_μB_per_formula_unit": 0.74, "dimensions_of_bonding": 3, "is_polar": false, "nearest_neighbours_Å": {"Co–C": 1.93, "Ca–C": 2.64}, "neighbours": {"Ca": "6 C (2 at 2.64 and 4 at 2.92 Å), 10 Co (4 at 2.85, 2 at 2.91 and 4 at 3.08 Å) and 1 Ca at 3.03 Å [2 more C at 3.24 Å]", "Co1": "4 C at 1.99 Å, 4 Co at 2.68 Å and 4 Ca at 2.91 Å", "Co2": "4 C at 1.98 Å, 6 Co (2 at 2.48, 2 at 2.49 and 2 at 2.68 Å) and 4 Ca at 3.08 Å", "Co3": "4 C at 1.93 Å, 4 Co (2 at 2.48 and 2 at 2.49 Å) and 4 Ca at 2.85 Å [CoC₄ tetrahedron, angles 100 to 127°]", "C": "5 Co (2 at 1.93, 2 at 1.98 and 1 at 1.99 Å) and 3 Ca (1 at 2.64 and 2 at 2.92 Å)"}, "lowest_mixture_of_other_formulas": [{"formula": "Ca2C3", "space_group": "C2/m", "share_of_atoms": 0.455, "formation_energy_eV_per_atom": -0.28, "structure_is_from": "our own calculations"}, {"formula": "Co", "share_of_atoms": 0.455}, {"formula": "C", "share_of_atoms": 0.091}], "energy_above_that_mixture_meV_per_atom": 175}, "structure": {"cell": {"a": 4.975, "b": 9.499, "c": 9.923}, "sites": [["Ca", "8i", 0, 0, 0.3475], ["Co", "4a", 0, 0, 0], ["Co", "8e", 0.25, 0.25, 0], ["Co", "8f", 0.25, 0.25, 0.25], ["C", "16m", 0, 0.1598, 0.1295]], "relaxed_in": "r²SCAN", "before_relaxation": {"source": "a calculated one, made by putting other elements into a structure from the Materials Project or the Crystallography Open Database and relaxing it with the learned potential PET-OMat", "space_group": "Fmmm", "cell": {"a": 4.922, "b": 9.658, "c": 9.96}, "sites": [["Ca", "8i", 0, 0, 0.3475], ["Co", "4a", 0, 0, 0], ["Co", "8e", 0.25, 0.25, 0], ["Co", "8f", 0.25, 0.25, 0.25], ["C", "16m", 0, 0.1572, 0.1292]]}}, "notes_on_the_results": {"notes": ["Through its 6 C, Ca shares faces with 2 Ca, edges with 2 Ca and 7 Co, and corners with 16 Co. Through its 4 C, Co1 shares edges with 6 Ca and 4 Co, and corners with 8 Co (Co–C–Co 138°). Through its 4 C, Co2 shares edges with 6 Co, and corners with 12 Ca and 4 Co (Co–C–Co 128°). Through its 4 C, Co3 shares edges with 4 Ca and 4 Co, and corners with 4 Ca and 8 Co (Co–C–Co 128 to 138°).", "The formation energy is relative to fcc Ca, ferromagnetic fcc Co (lower in r²SCAN than its usual form) and graphite.", "The magnetic order is undecided, since the lowest states are too close to rank with confidence."]}, "run_times": {"relaxation_and_ground_state": ["The learned potential PET-OMat, first guess at the structure, which DFT may not use (11 atoms): 9 s on 4 vCPUs (AMD EPYC).", "r²SCAN single point, 2 runs (11 atoms): 12 s (96 k-points, spin-polarised) and 13 s (8×8×8 k-mesh, light settings) on 4 vCPUs (AMD EPYC).", "r²SCAN single point, 22 runs (spin-polarised): from 8 s (11 atoms, 8×8×8 k-mesh, light settings) to 51 s (22 atoms, 360 k-points) on 16 vCPUs, summing to 8.3 min.", "r²SCAN relaxation, 4 runs (spin-polarised): from 14 s (11 atoms, 320 k-points, 6 steps) to 37 s (22 atoms, 180 k-points, 6 steps) on 16 vCPUs, summing to 93 s.", "r²SCAN single point with band energies (11 atoms, 720 k-points, bands at 367 k-points, spin-polarised): 27 s on 16 vCPUs (AMD EPYC).", "Together these used 2.8 vCPU-hours."]}}